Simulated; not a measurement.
{"formula": "TbB12", "space_group": "Fm-3m", "property": "orbital make-up of the electronic states", "method": {"name": "r²SCAN, with Löwdin's projections of the states", "program": "our DFT code", "known_error": "In our tests on 61 crystals, our DFT code and VASP agreed within 0.05 eV on a centre and 1 point on a share nine times in ten, but another choice of orbitals often changes a share by 10 to 60% of itself, and typically moves a centre by 0.1 eV, or by 0.3 for an early metal's d and 0.7 for a metal's p."}, "notes": ["Our DFT code projects the states on free atoms' orbitals, made orthogonal by Löwdin's method, and our own script averages over energy, so counts and shares are approximate.", "A shell's centre is the mean energy of the middle 80% of its filled states, over all its element's atoms, and its marks are the means around their 10% and 90% points. Its count includes its share of the bonds, so a formally empty shell has one too.", "Energies are from the Fermi level, and states are counted down to −17 eV. A shell may have gaps between its marks, so its centre is a mean and needn't be a level. Weight in a distant band can pull a mark far out, and the centre too.", "Densities of states are of both spins, and are converged to about 5%, except beside narrow peaks and in dips. Those at the Fermi level are averaged over about 0.1 eV, so beside a steep edge they take in its tail.", "The rest of the states lies in shells that aren't named, such as most elements' outer s, or in no orbital, as between the atoms. Most metals' empty p shells aren't projected on, so their neighbours' counts and shares take in part of that weight.", "The d shell of Tb is wide enough to take in part of the neighbours' states, so its weight in the filled states and at the Fermi level can be too high.", "The remaining notes are on the crystal's structure and ground state.", "Tb is calculated as trivalent, with its 4f electrons held in the core, so their moment and levels are left out. Its PAW file is pslibrary's, regenerated with an added f projector that was set by agreement with VASP."], "structure": {"cell": {"a": 7.497}, "sites": [["Tb", "4a", 0, 0, 0], ["B", "48i", 0.5, 0.1688, 0.1688]], "relaxed_in": "r²SCAN", "starting_structure": "a calculated one from the Materials Project"}, "values": {"filled_shells": {"Tb 5d": {"electrons_per_atom": 2.0, "centre_eV": -4.65, "lower_mark_eV": -10.8, "upper_mark_eV": -1.1}, "B 2p": {"electrons_per_atom": 2.3, "centre_eV": -5.08, "lower_mark_eV": -10.9, "upper_mark_eV": -1.8}}, "states_at_the_fermi_level_per_eV_per_atom": 0.073, "mean_states_per_eV_per_atom_in_ranges_from_the_fermi_level": {"−1.5 to 0 eV": 0.1, "−0.3 to 0 eV": 0.07, "0 to 0.3 eV": 0.077, "0 to 1.5 eV": 0.093}, "shares_at_the_fermi_level_percent": {"B 2p": 74, "Tb 5d": 22, "the rest": 4}, "states_at_the_fermi_level_per_eV_per_atom_of_its_element": {"Tb 5d": 0.21, "B 2p": 0.059}}, "ground_state": {"method": "r²SCAN", "program": "our DFT code", "energy_above_hull_meV_per_atom": 0, "magnetic_order_without_4f_moments": "none"}, "notes_on_the_results": {"notes": ["Within 1.5 eV of the Fermi level the density of states, per eV and atom and averaged over about 0.1 eV, is highest (0.24) at the lower end of that range. Within 1.5 eV of the Fermi level it is lowest (0.051) at −0.85 eV."]}, "run_times": {"this_property": ["Our DFT code, r²SCAN single point with density of states (13 atoms, 8×8×8 k-mesh, 15×15×15 k-mesh for the density of states): 14 s on 4 vCPUs (AMD EPYC)."]}}